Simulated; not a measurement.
{"formula": "LaRu", "space_group": "Pnma", "property": "plasma frequency and Fermi velocity", "method": {"name": "r²SCAN", "program": "The DFT code and BoltzTraP2 26.3.1", "known_error": "In our tests on 28 metals, its plasma frequencies missed the measured ones by 13% in the median and were mostly too high, most of all in the magnets Fe and FeSn, at 1.7 and 2.6 times the measured."}, "notes": ["BoltzTraP2 interpolated the bands from 1188 irreducible k-points. The sums over the Fermi surface are at 300 K, without spin–orbit coupling. The plasma frequency is Drude's, unscreened. All electrons are taken to have one mean free path λ, which isn't calculated. Correlations that make electrons heavier are left out."], "caution": "The crystal's structure or ground state is in some doubt; see the notes after the results.", "structure": {"cell": {"a": 8.571, "b": 4.453, "c": 5.374}, "sites": [["La", "4c", 0.1735, 0.25, 0.0551], ["Ru", "4c", 0.0244, 0.25, 0.5701]], "relaxed_in": "r²SCAN", "starting_structure": "a calculated one from the Alexandria database"}, "values": {"plasma_frequency_eV": 1.66, "rms_fermi_velocity_1e5_m_per_s": 2.36, "resistivity_times_mean_free_path_1e-16_ohm_m2": 45.1, "lowest_plasma_frequency_eV": 1.41, "highest_plasma_frequency_eV": 1.8, "resistivity_times_mean_free_path_along_best_axis_1e-16_ohm_m2": 36.1, "resistivity_times_mean_free_path_along_worst_axis_1e-16_ohm_m2": 58.4}, "ground_state": {"method": "r²SCAN", "program": "dft", "energy_above_hull_meV_per_atom": 77, "magnetic_order": "none"}, "notes_on_the_results": {"notes": ["The plasma frequency is 1.80 eV along b, 1.74 along a and 1.41 along c, with a root mean square of 1.66. On their own k-mesh, these sums have 0.49 states per eV and atom at the Fermi level.", "The resistivity times λ is 36.1 × 10⁻¹⁶ Ω m² along b, 45.9 along a and 58.4 along c, with a harmonic mean of 45.1.", "The remaining notes are on the crystal's structure and ground state.", "The crystal lies 77 meV per atom above another structure of this formula, one from OQMD in space group P6_3/mmc."]}, "run_times": {"this_property": ["r²SCAN single point with band energies (8 atoms, 240 k-points, bands at 80 k-points): 17 s on 4 vCPUs (AMD EPYC).", "r²SCAN single point with band energies, 6 runs (8 atoms, 240 k-points): from 13 s (bands at 320 k-points) to 31 s (bands at 1,188 k-points) on 16 vCPUs, summing to 2.1 min.", "BoltzTraP2, band interpolation and Boltzmann transport, 4 runs (8 atoms, 6 bands): from 3 s (80 irreducible k-points) to 8 s (1,188 irreducible k-points) on 4 vCPUs (Intel Xeon), summing to 18 s.", "Together these used 35 vCPU-minutes."]}}